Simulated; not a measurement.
{"formula": "C11H17NO3", "space_group": "P1", "property": "band gap", "method": {"name": "HSE06, without phonons or spin–orbit coupling, but for the values that name the coupling", "program": "dft", "known_error": "In our tests on crystals of molecules or rare-gas atoms, HSE06's gap was 2 to 4.6 eV narrower than our G₀W₀'s and 3.8 narrower than one measured band gap, though 0.3 above one edge of absorption."}, "notes": ["Coordinates of k are in the reciprocal axes of the conventional cell."], "structure": {"cell": {"a": 5.782, "b": 6.358, "c": 8.253, "alpha": 107.85, "beta": 100.48, "gamma": 106.05}, "sites": [["C", "1a", 0, 0, 0], ["C", "1a", 0.0072, 0.4104, 0.1576], ["C", "1a", 0.0349, 0.2461, 0.99], ["C", "1a", 0.2043, 0.0035, 0.1405], ["C", "1a", 0.285, 0.3544, 0.9595], ["C", "1a", 0.3794, 0.0375, 0.4066], ["C", "1a", 0.5333, 0.002, 0.3042], ["C", "1a", 0.5358, 0.6843, 0.7013], ["C", "1a", 0.7949, 0.8052, 0.6877], ["C", "1a", 0.819, 0.2002, 0.8308], ["C", "1a", 0.8437, 0.6583, 0.5245], ["H", "1a", -0.002, 0.5721, 0.1405], ["H", "1a", 0.0236, 0.7549, 0.5132], ["H", "1a", 0.1678, 0.4613, 0.2727], ["H", "1a", 0.2985, 0.5249, 0.9506], ["H", "1a", 0.299, 0.2395, 0.8358], ["H", "1a", 0.3883, 0.0633, 0.5428], ["H", "1a", 0.4441, 0.3825, 0.0681], ["H", "1a", 0.3934, 0.6522, 0.581], ["H", "1a", 0.4897, 0.7857, 0.8154], ["H", "1a", 0.525, 0.5143, 0.7098], ["H", "1a", 0.6396, 0.1461, 0.8606], ["H", "1a", 0.7176, 0.9923, 0.3413], ["H", "1a", 0.6952, 0.6202, 0.4056], ["H", "1a", 0.8233, 0.9422, 0.0331], ["H", "1a", 0.8421, 0.3617, 0.8038], ["H", "1a", 0.8361, 0.3272, 0.1867], ["H", "1a", 0.8477, 0.4919, 0.5338], ["O", "1a", 0.1663, 0.0387, 0.3031], ["O", "1a", 0.8188, 0.0268, 0.673], ["O", "1a", 0.992, 0.8351, 0.8354], ["N", "1a", 0.4192, 0.9818, 0.1343]], "relaxed_in": "r²SCAN+rVV10", "starting_structure": "a measured one from the Crystallography Open Database"}, "values": {"band_gap_eV": 5.77, "gap_type": "direct", "valence_top_at": "zone-boundary point k = (0.5, −0.5, 0)", "conduction_bottom_at": "zone-boundary point k = (0.5, −0.5, 0)", "least_direct_gap_eV": 5.77, "band_gap_with_spin_orbit_eV": 5.77}, "ground_state": {"method": "r²SCAN+rVV10", "program": "dft", "energy_above_hull_meV_per_atom": 182, "band_gap_eV": 4.71, "magnetic_order": "none"}, "notes_on_the_results": {"notes": ["The valence bands are as high at the zone-boundary point k = (0, 0.5, −0.5), to within 0.01 eV.", "Spin–orbit coupling doesn't change the gap in r²SCAN on this structure, and so is taken not to change HSE06's.", "The remaining notes are on the crystal's structure and ground state.", "Its volume ends 6% smaller than in the measured structure from which it began. The calculation leaves out thermal and zero-point expansion."]}, "run_times": {"this_property": ["HSE06 single point with band energies (32 atoms, 24 k-points, bands at 5 k-points): 18 s on 16 vCPUs (AMD EPYC).", "r²SCAN single point, 2 runs (32 atoms): 8 s (48 k-points) and 14 s (160 k-points) on 16 vCPUs (AMD EPYC).", "r²SCAN single point with band energies, 3 runs (32 atoms, 48 k-points): from 7 s (bands at 15 k-points) to 13 s (bands at 155 k-points) on 16 vCPUs (AMD EPYC), summing to 29 s.", "r²SCAN+SOC single point with band energies (32 atoms, 48 k-points, with a search for the band edges over many further k-points): 45 s on 16 vCPUs (AMD EPYC).", "Together these used 30 vCPU-minutes.", "Of these, the runs added for a study of the band edges with spin–orbit coupling (methods run: r²SCAN, r²SCAN+SOC) used 26 vCPU-minutes.", "A calculation may also rest on runs that weren't added for it."]}}